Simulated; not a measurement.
{"formula": "V2PdPt3", "space_group": "Pmm2", "property": "electric field gradients and quadrupole couplings", "method": {"name": "r²SCAN", "program": "our DFT code", "known_error": "These runs use our DFT code's usual PAW data, as the ground state did."}, "notes": ["The gradients are for atoms at rest. Vzz is the tensor's principal value of largest size. A coupling is the size of eQVzz/h, for the isotope's tabulated quadrupole moment Q (Stone, IAEA, INDC(NDS)-0833, 2021). A site's number counts its element's sites in the structure's order.", "Spin–orbit coupling is left out, which can move the gradients at and beside Pt. In our tests it moved some heavy elements' by next to nothing, and Bi's in Bi₂Se₃ by over half.", "The gradients are those of the magnetic state, whose order, uneven filling of the orbitals or slight distortion can give a site a gradient or an asymmetry that the structure's symmetry forbids. Where it makes a site's atoms differ, the largest is given. An NQR line leaves out the hyperfine field of that order, which would split it.", "The remaining notes are on the crystal's structure and ground state.", "r²SCAN can give a metal moments that are too large, or that the real one lacks, and can choose the wrong order."], "caution": "Some of these results are doubtful; see the notes after them.", "structure": {"cell": {"a": 2.731, "b": 3.822, "c": 8.335}, "sites": [["V", "1a", 0, 0, 0], ["V", "1d", 0.5, 0.5, 0.4995], ["Pd", "1a", 0, 0, 0.6648], ["Pt", "1a", 0, 0, 0.3422], ["Pt", "1d", 0.5, 0.5, 0.1624], ["Pt", "1d", 0.5, 0.5, 0.836]], "relaxed_in": "r²SCAN", "starting_structure": "a calculated one from the Open Quantum Materials Database"}, "values": {"sites": {"V1": {"Vzz_1e21_V_per_m2": 3.29, "asymmetry": 0.4, "isotope": "51V", "quadrupole_coupling_size_MHz": 4.14, "highest_NQR_line_MHz": 0.873}, "V2": {"Vzz_1e21_V_per_m2": 2.87, "asymmetry": 0.72, "isotope": "51V", "quadrupole_coupling_size_MHz": 3.6, "highest_NQR_line_MHz": 0.73}, "Pd": {"Vzz_1e21_V_per_m2": 3.96, "asymmetry": 0.41, "isotope": "105Pd", "quadrupole_coupling_size_MHz": 63.2, "highest_NQR_line_MHz": 18.4}, "Pt1": {"Vzz_1e21_V_per_m2": 9.96, "asymmetry": 0.23, "Vzz_axis": "along b"}, "Pt2": {"Vzz_1e21_V_per_m2": 10.4, "asymmetry": 0.23, "Vzz_axis": "along b"}, "Pt3": {"Vzz_1e21_V_per_m2": 10.2, "asymmetry": 0.11, "Vzz_axis": "along b"}}}, "ground_state": {"method": "r²SCAN", "program": "our DFT code", "energy_above_hull_meV_per_atom": 5, "magnetic_order": "antiferromagnetic"}, "notes_on_the_results": {"notes": ["By Löwdin's projections in our DFT code, Pt1's d orbitals hold 8.94 electrons, and dxy + dx²−y² − (dxz + dyz)/2 − dz² is +0.02, with z along the axis of Vzz; Pt2's d orbitals hold 8.95 electrons, and dxy + dx²−y² − (dxz + dyz)/2 − dz² is 0.00, with z along the axis of Vzz; Pt3's d orbitals hold 8.96 electrons, and dxy + dx²−y² − (dxz + dyz)/2 − dz² is 0.00, with z along the axis of Vzz. These counts move charge from anions to cations, so they compare only between sites with like neighbours, and to about 0.03 electron. A positive imbalance makes Vzz more positive, but uneven p orbitals, which aren't counted, often outweigh it.", "The gradient at Pd, Pt1, Pt2 and Pt3 is what is left of large parts that cancel. In our repeats of gradients over 0.3 × 10²¹ V/m² that passed our other checks, our DFT code's and VASP's sizes differed by over a quarter at 3 of 36 sites of Pd.", "At V1, V2 and Pd, a coarser mesh of k-points may change the gradient by up to a quarter, or by 0.04 × 10²¹ V/m² where it is small.", "We haven't compared a gradient at Pt1, Pt2 and Pt3 with measurement, so the known error doesn't cover it."]}, "run_times": {"this_property": ["Our DFT code, r²SCAN single point with electric field gradients (12 atoms, 1,064 k-points, spin-polarised): 6.2 min on 16 vCPUs (Intel Xeon).", "Our DFT code, r²SCAN single point with electric field gradients on a coarser k-mesh as a check (12 atoms, 486 k-points, spin-polarised): 1.7 min on 16 vCPUs (Intel Xeon).", "Our DFT code, r²SCAN single point (12 atoms, 486 k-points, spin-polarised): 3.4 min on 16 vCPUs (AMD EPYC).", "Together these used 3.0 vCPU-hours."]}}